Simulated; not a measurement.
{"formula": "BiTa3(PO4)6", "space_group": "R3", "property": "band gap under pressure", "method": {"name": "r²SCAN, from cells of slightly less and more volume with the shape and atoms relaxed, at 0 K", "program": "dft", "known_error": "In our tests of r²SCAN on nine mostly stiff crystals without moments, the gap's dE/d ln V was on average 1.0 eV from the measured one and its dE/dP 7 meV per GPa, though a soft crystal's error per GPa can be many times that."}, "notes": ["The slopes leave out spin–orbit coupling, which can change them.", "The remaining notes are on the crystal's structure and ground state.", "With spin–orbit coupling a gap in r²SCAN is usually too narrow, so it needn't be nearer the real one than the gap without."], "caution": "Some of these results are doubtful; see the notes after them.", "structure": {"cell": {"a": 8.741, "c": 22.483}, "sites": [["Bi", "3a", 0, 0, 0.0001], ["Ta", "3a", 0, 0, 0.2223], ["Ta", "3a", 0, 0, 0.5051], ["Ta", "3a", 0, 0, 0.7221], ["P", "9b", 0.0451, 0.6669, 0.7816], ["P", "9b", 0.0772, 0.3852, 0.2802], ["O", "9b", 0.0201, 0.1874, 0.2745], ["O", "9b", 0.0241, 0.82, 0.4611], ["O", "9b", 0.0597, 0.8491, 0.77], ["O", "9b", 0.0676, 0.834, 0.0629], ["O", "9b", 0.1586, 0.4093, 0.6146], ["O", "9b", 0.158, 0.6873, 0.8374], ["O", "9b", 0.1905, 0.4702, 0.2248], ["O", "9b", 0.1951, 0.4597, 0.3361]], "relaxed_in": "r²SCAN", "starting_structure": "a guess, made by putting other elements into another crystal's structure, and relaxing or resizing it with learned potentials"}, "values": {"gap_slope_with_pressure_meV_per_GPa": null, "gap_slope_with_log_volume_eV": null, "least_direct_gap_slope_with_log_volume_eV": -0.44, "hydrostatic_bulk_modulus_GPa": 57.7}, "ground_state": {"method": "r²SCAN", "program": "dft", "energy_above_hull_meV_per_atom": 0, "band_gap_eV": 3.63, "band_gap_with_spin_orbit_eV": 3.52, "magnetic_order": "none"}, "notes_on_the_results": {"notes": ["With 2% less and more volume (steps of 0.02 in ln V), and the shape and atoms relaxed, the pressure changes by +1.19 and −1.12 GPa, which is a bulk modulus of 57.7 GPa. Each 1% of volume changes a by 0.27% and c by 0.45%.", "The r²SCAN gap changes by +5 meV when squeezed and by −19 meV when stretched. Those make no single slope, as the top of the valence bands moves to another k-point when squeezed. The squeezed side alone gives a dE/d ln V of −0.27 eV and the stretched side −0.95, and neither counts as a result.", "The least direct gap changes by +11 meV when squeezed and by −6 meV when stretched, so its dE/d ln V is −0.44 eV and its dE/dP is 7.7 meV per GPa. The two sides differ, so that slope is rough.", "A slope of under 1 eV in the volume is within the method's error, so even its sign is unsure.", "The remaining notes are on the crystal's structure and ground state.", "Without spin–orbit coupling, a wide gap in r²SCAN of an oxide of Bi is typically within about 10% of the measured edge of absorption."]}, "run_times": {"this_property": ["r²SCAN relaxation in a fixed cell, 7 runs (34 atoms, 98 k-points): from 39 s (4 steps) to 73 s (8 steps) on 16 vCPUs (AMD EPYC), summing to 6.0 min.", "r²SCAN single point with band energies, 3 runs (34 atoms, 25 k-points): from 17 s (bands at 31 k-points) to 21 s (bands at 30 k-points) on 16 vCPUs (AMD EPYC), summing to 57 s.", "Together these used 1.8 vCPU-hours."]}}